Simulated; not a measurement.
{"material": "amorphous Hf₂Y₂O₇ on InP", "family": "amorphous insulators on silicon, germanium and other cubic channels", "design": {"channel": "InP", "host": "Hf", "guest": "Y", "share": 0.5, "nitrogen": 0}, "what": "band alignment of amorphous Hf₂Y₂O₇ and InP(001), as the mean of 10 stacks", "method": "A stack is periodic, with two abrupt interfaces on InP(001), and has no native oxide, interlayer, hydrogen or fixed charge. Both of the channel's faces end in In. The insulator has just enough extra anions to take the electrons of the faces' cut bonds. The insulator was melted and quenched between the faces by the learned potential PET-MAD, with every mass set to 25 u, under restraints that keep the channel whole, its back bonds free of anions, the anions apart and the film unpolarised. Then r²SCAN relaxed it for up to about eight steps at one k-point, with the channel's inner planes held, and lined up the two sides by the potentials at their atoms. The insulator's edges are medians over 6 cells of the glass alone, which PET-MAD quenched and r²SCAN relaxed. They are from PBE0 with 1/ε∞ of exact exchange, in one snapshot of PET-MAD's zero-point and 300 K vibrations. The channel's edges are HSE06's at r²SCAN's lattice, with the valence edge raised as spin–orbit coupling raises r²SCAN's. The code is our DFT code, but for the channel's lattice and spin–orbit shift and the glass's ε∞, which are VASP's. The optical permittivity is from r²SCAN in VASP.", "check_against_measurements": {"summary": "This method failed its check, against internal photoemission from one group on 12 channels and photoemission from seven groups on silicon. Between channels, a change in the insulator's conduction edge over the channel's valence edge was 0.68 eV off (root mean square), where 0.5 was allowed and predicting no change gives 0.70. A change of insulator was 0.69 eV off for electrons, against 0.64, and 0.87 for holes, against 0.92. Without silica, both were about twice as far off as predicting no change. Against internal photoemission, the conduction edges of insulators other than silica lay 0.5 eV too low on silicon, on average, and 0.5 eV too high on germanium. Barriers for holes were 0.7 eV too high on average, and Al₂O₃'s and HfO₂'s on silicon 0.9 to 2.3 eV too high. Nine of the alloy channels weren't compared, SiGe among them. The channel's gap, which the barrier for electrons subtracts, is unchecked, as are the density, the permittivity and the bonds.", "properties": {}}, "caveats": ["The potential feels no long-range field, and it sets where the ions near the interface end up, and so the interface's dipole. Melting eight pairs again in r²SCAN moved their mean barriers by up to 0.7 eV, and the standard errors leave that out.", "A stack has a gap if r²SCAN gives it over 0.3 eV at its one k-point. The others are averaged in, and the mean is unsound if they are the majority.", "By our own rule, a cell is partly crystallised if its cations' strongest Bragg peak is over half a perfect crystal's. Glassy ones have 0.15 to 0.4 of it, and some lie between.", "The hybrid's gaps of these glasses can miss those of real films by about 2 eV either way. Silica's is 9.9 eV against a measured 8.9 (Afanas'ev and Stesmans, 2000)."], "percent_of_stacks_with_a_gap": 100.0, "channel_gap_ev": 1.329, "values": {"electron_barrier_ev": 2.709, "hole_barrier_ev": 2.146, "insulator_gap_ev": 6.184, "density_g_cm3": 7.044, "optical_permittivity": 3.93}, "standard_errors_of_sampling": {"electron_barrier_ev": 0.107, "hole_barrier_ev": 0.056, "insulator_gap_ev": 0.122, "density_g_cm3": 0.071, "optical_permittivity": 0.045}, "standard_deviation_between_stacks_ev": 0.128, "with_the_glass_edges_from": {"r2scan": {"electron_barrier_ev": 1.964, "hole_barrier_ev": 1.162}, "hse06": {"electron_barrier_ev": 2.289, "hole_barrier_ev": 1.868}, "dielectric_dependent_pbe0_at_rest": {"electron_barrier_ev": 2.658, "hole_barrier_ev": 2.285}}, "partly_crystallised_but_counted_with_the_rest": {"stacks": "0 of 10", "cells_of_the_glass": "0 of 6"}, "definitions": "The barrier for holes is the channel's valence edge less the insulator's, and that for electrons is the insulator's conduction edge less the channel's. By our own rule, the glass's valence edge passes over one filled level for every 20 anions, which in oxides usually puts it 0.2 to 0.7 eV under the highest, and with nitrogen can put it further. Its conduction edge passes over up to as many empty levels that are spread over fewer than ten atoms.", "run_times": ["r²SCAN and HSE06 on the channel's crystal in our DFT code (8 atoms): 28 s on 16 vCPUs (AMD EPYC).", "melt, quench and vibrations of the glass with PET-MAD, 6 runs (99 atoms): 831 to 927 s each on 4 vCPUs (Intel Xeon).", "r²SCAN relaxation of the glass in our DFT code, 6 runs (99 atoms): 112 to 301 s each on 16 vCPUs (AMD EPYC, Intel Xeon).", "levels of the glass in our DFT code, once with HSE06 and twice with dielectric-dependent PBE0, 6 runs (99 atoms): 342 to 863 s each on 16 vCPUs (AMD EPYC, Intel Xeon).", "melt and quench of the insulator on the channel with PET-MAD, 10 runs (232 atoms): 573 to 1,317 s each on 16 vCPUs (AMD EPYC, Intel Xeon).", "r²SCAN relaxation of the stack in our DFT code, 10 runs (232 atoms): 196 to 885 s each on 16 vCPUs (AMD EPYC, Intel Xeon)."]}